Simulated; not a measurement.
{"formula": "Cu2MgSiSe3S", "space_group": "Cm", "property": "spin–orbit splittings at the band edges", "method": {"name": "r²SCAN with spin–orbit coupling", "program": "dft", "known_error": "In our tests on 11 semiconductors with no atom heavier than tellurium, r²SCAN's split-off energies were typically 5% under the measured ones (in Carrier and Wei, arXiv:cond-mat/0403409), while its gaps are usually too narrow, and its spin splittings have had only one test against measurement (Sakano et al., arXiv:1205.3005)."}, "notes": ["The bands, and so the gap, were made self-consistent with spin–orbit coupling, with no atom moved.", "Coordinates of k are in the reciprocal axes of the conventional cell.", "The remaining notes are on the crystal's structure and ground state.", "r²SCAN puts Cu's and Ag's filled d levels too high, so such a compound's gap is typically 0.6 to 1.1 eV too narrow, and can close."], "structure": {"cell": {"a": 7.923, "b": 7.936, "c": 6.629, "beta": 126.17}, "sites": [["Cu", "4b", 0, 0.2356, 0], ["Mg", "2a", 0.4808, 0, 0.4737], ["Si", "2a", 0.9983, 0, 0.4827], ["Se", "2a", 0.6391, 0, 0.2251], ["Se", "4b", 0.1232, 0.2298, 0.7422], ["S", "2a", 0.0951, 0, 0.2384]], "relaxed_in": "r²SCAN", "starting_structure": "a calculated one from the Open Quantum Materials Database"}, "values": {"r²SCAN_gap_without_the_coupling_eV": 1.46, "r²SCAN_gap_with_the_coupling_eV": 1.44, "valence_top_at": "near k = (0, 0.01, 0)", "conduction_bottom_at": "near k = (0, 0.01, 0)", "valence_spin_splitting_meV": 2, "valence_spin_splitting_coefficient_α_eV_Å": 0.1, "conduction_spin_splitting_meV": 1, "conduction_spin_splitting_coefficient_α_eV_Å": 0.1}, "ground_state": {"method": "r²SCAN", "program": "dft", "energy_above_hull_meV_per_atom": 20, "magnetic_order": "none"}, "notes_on_the_results": {"notes": ["Without the coupling, the valence edge at Γ has three levels within 264 meV. With it, the second pair of levels there lies 33 meV lower than the first, and the third 288 meV lower. The closest fit to one threefold level has a split-off energy of 56 meV. That doesn't count as a value, since unrelated levels can fit an energy so far under their spread by chance.", "Without the coupling, the conduction edge isn't a threefold level that lies clear of the other bands, so it gets no split-off energy.", "Spins at the valence edge: the band's two branches lie 1.7 meV apart. The edge lies 0.008 Å⁻¹ from Γ, where time reversal makes them meet, and under 1 meV higher than the band there. Near Γ they part by 2αk, with a linear coefficient α of 0.10 eV Å along [0 1 0] and next to nothing across it. The spins keep mostly to one axis, roughly along [2 0 3]. Their component along it makes up 94% of their squared length, with each direction of k weighted by its splitting squared. But the spin–orbit field that splits the branches keeps less to one axis than the spins do, since they follow it more fully along some axes than along others. The field's share, which is the largest α² over the sum of α² along α's three principal axes, is 86%, and counts as the overall share.", "Spins at the conduction edge: the band's two branches lie within 1 meV of each other. Near Γ they part by 2αk, with a linear coefficient α of 0.10 eV Å along [0 1 0] and next to nothing across it. The spins mix Rashba's pattern with Dresselhaus's. Their component along any one axis makes up at most 80% of their squared length, with each direction of k weighted by its splitting squared."]}, "run_times": {"this_property": ["r²SCAN+SOC single point with band energies (8 atoms, 60 k-points, with a search for the band edges): 2.0 min on 16 vCPUs (Intel Xeon)."]}}